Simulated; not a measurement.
{"formula": "Rb3FeO3", "space_group": "C2/m", "property": "effective masses", "method": {"name": "r²SCAN+U without spin–orbit coupling or phonons, as the bare bands' conductivity masses, averaged over each edge's carriers at 300 K", "program": "The DFT code and BoltzTraP2 26.3.1"}, "notes": ["A carrier's mass is the harmonic mean over directions.", "The distance to the next band is the least at one k-point, among the states within 0.1 eV of the edge.", "The moments are held in their order, which a real crystal may have lost at 300 K. Another order, even of nearly the same energy, can halve or double a heavy mass.", "These masses can depend strongly on the U, and with the same U two codes differed by a quarter in one of our tests. Real carriers in such a crystal may hop as small polarons, which are left out.", "The remaining notes are on the crystal's structure and ground state.", "In our tests on oxides, the gap in r²SCAN with a U missed measured ones by 0.5 eV on average, and was about as often too wide as too narrow.", "r²SCAN+U can choose the wrong magnetic order, or give one to a crystal that really has none."], "caution": "Some of these results are doubtful; see the notes after them.", "values": {"electron_mass_mₑ": 0.67, "electron_masses_by_direction_mₑ": {"at 4° from [101]": 0.6, "at 2° from [10−1]": 0.69, "along b": 0.71}, "electron_density_of_states_mass_mₑ": 0.62, "effective_density_of_conduction_states_at_300_K_per_cm3": 1.2e+19, "conduction_bottom_at": "Γ", "distance_to_the_next_conduction_band_of_its_spin_eV": 0.56, "hole_mass_mₑ": 13, "hole_masses_by_direction_mₑ": {"along b": 7.9, "at 12° from [101]": 13, "at 7° from [10−1]": 40}, "hole_density_of_states_mass_mₑ": 9.5, "effective_density_of_valence_states_at_300_K_per_cm3": 7.4e+20, "valence_top_at": "Γ", "distance_to_the_next_valence_band_of_its_spin_eV": 0.19}, "structure": {"cell": {"a": 7.442, "b": 11.499, "c": 6.794, "beta": 103.62}, "sites": [["Rb", "4g", 0, 0.1899, 0], ["Rb", "4h", 0, 0.2632, 0.5], ["Rb", "4i", 0.3725, 0, 0.1524], ["Fe", "4i", 0.1643, 0, 0.6449], ["O", "4i", 0.0965, 0, 0.3481], ["O", "8j", 0.2144, 0.3672, 0.2351]], "relaxed_in": "r²SCAN+U (U = 2.5 eV on Fe)", "starting_structure": "a calculated one from the Materials Project"}, "ground_state": {"method": "r²SCAN+U", "program": "dft", "energy_above_hull_meV_per_atom": 0, "magnetic_order": "antiferromagnetic"}, "notes_on_the_results": {"on_the_method": {"known_error": "We have no test on magnets or on bands as narrow as its holes', whose masses depend strongly on the functional and the U, and whose real carriers often hop as small polarons."}}, "run_times": {"this_property": ["r²SCAN+U single point with band energies, 5 runs (14 atoms, 150 k-points, spin-polarised): from 28 s (bands at 64 k-points) to 60 s (bands at 320 k-points) on 16 vCPUs (AMD EPYC), summing to 3.5 min.", "BoltzTraP2, band interpolation and Boltzmann transport (14 atoms, 8 bands, 309 irreducible k-points): 6 s on 4 vCPUs (Intel Xeon).", "Together these used 56 vCPU-minutes."]}}